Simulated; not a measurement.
{"formula": "Zn2NiSbO6", "space_group": "P2_1/m", "property": "magnetic ordering temperature, exchange couplings and magnons", "method": {"name": "r²SCAN+U (U = 2.4 eV on Ni) fit to collinear orders' energies, with a classical Monte Carlo", "program": "The DFT code and UppASD 6.0.2", "known_error": "On oxides and fluorides with a U it was mostly too low, and came within a quarter of the measured ordering temperature for 7 of 9 in our first test but only 1 of 11 in a second, where it gave 0.1 to 2 times the measured one, and it was far too high for a ferromagnetic iodide."}, "notes": ["These values belong to the calculated collinear order, which may well not be the real one, and another order would have others.", "The couplings are from the energies of collinear orders, with the relaxed crystal held. 17 runs were made, in cells of up to 40 atoms. The k-meshes have 96 to 192 points.", "The Curie–Weiss temperature is much rougher than an ordering temperature, and can have the wrong sign where couplings compete.", "A coupling's neighbours are the number of such pairs that an atom of its first site has, on average.", "With the same couplings, quantum spins S would have mean-field and Curie–Weiss temperatures (S + 1)/S times as large as these classical ones.", "With a U the couplings and magnons may still be too strong. Classical spins order too low, which can hide that in the temperature.", "The values leave out spin–orbit coupling.", "The remaining notes are on the crystal's structure and ground state.", "In our tests on oxides, the gap in r²SCAN with a U missed measured ones by 0.5 eV on average, and was about as often too wide as too narrow.", "r²SCAN+U can choose the wrong magnetic order, or give one to a crystal that really has none."], "caution": "Some of these results are doubtful; see the notes after them.", "values": {"neel_temperature_K": 20, "mean_field_temperature_K": 64, "curie_weiss_temperature_K": 55, "model_keeps_the_order": true, "magnon_bandwidth_meV": 67, "fastest_magnon_speed_km_per_s": 4.4, "slowest_magnon_speed_km_per_s": 0.24, "mean_spins_with_what_they_induce_μB": {"Ni": 1.0}, "chief_couplings": [{"pair": "Ni–Ni", "distance_Å": 3.76, "neighbours": 2, "spins": "parallel", "J_meV": 7.88}, {"pair": "Ni–Ni", "distance_Å": 5.19, "neighbours": 2, "spins": "opposed", "J_meV": -0.92}, {"pair": "Ni–Ni", "distance_Å": 5.22, "neighbours": 2, "spins": "opposed", "J_meV": -0.12}, {"pair": "Ni–Ni", "distance_Å": 6.41, "neighbours": 4, "spins": "opposed", "J_meV": 0.07}, {"pair": "Ni–Ni", "distance_Å": 6.43, "neighbours": 4, "spins": "opposed", "J_meV": 0.14}, {"pair": "Ni–Ni", "distance_Å": 7.13, "neighbours": 2, "spins": "parallel", "J_meV": 0.2}, {"pair": "Ni–Ni", "distance_Å": 7.52, "neighbours": 2, "spins": "parallel", "J_meV": -0.4}]}, "structure": {"cell": {"a": 5.186, "b": 7.522, "c": 5.219, "beta": 93.46}, "sites": [["Zn", "2e", 0.0174, 0.25, 0.5341], ["Zn", "2e", 0.5568, 0.25, 0.0203], ["Ni", "2a", 0, 0, 0], ["Sb", "2d", 0.5, 0, 0.5], ["O", "2e", 0.4152, 0.25, 0.6268], ["O", "2e", 0.9199, 0.25, 0.8941], ["O", "4f", 0.1895, 0.5698, 0.6642], ["O", "4f", 0.3204, 0.0624, 0.1674]], "relaxed_in": "r²SCAN+U (U = 2.4 eV on Ni)", "starting_structure": "a calculated one from the Alexandria database"}, "ground_state": {"method": "r²SCAN+U", "program": "dft", "energy_above_hull_meV_per_atom": 134, "magnetic_order": "antiferromagnetic", "kind_of_order_is_decided_in_this_method": false}, "notes_on_the_results": {"notes": ["They are fitted to E = −Σ J e·e over pairs of unit vectors, so a positive J favours parallel spins. There are 7 couplings, out to 7.5 Å, which take in those of longer bonds. The fit misses the energies by 0.11 meV per spin, where those energies span 18 meV per spin. In this method it is a metal, whose couplings can reach much further than these cells show, so the fit is rougher than an insulator's.", "All of one atom's couplings add up to: Ni +16.6 meV. In such a sum each counts as positive where it favours this order. In the model, parallel spins lie 1.3 meV per spin above this order, with the structure held.", "In the model this order is stable against every small turn, so no spiral, canting or other order lies lower.", "In one direction its order has next to no stiffness, since its layers or chains are hardly coupled or since couplings cancel, and a lone layer or chain of such spins never quite orders. So the Monte Carlo's figure is only an estimate: the temperature at which the order spreads across the finite sample that was simulated, or across one of its layers. Whether and where the real crystal orders would depend on its anisotropy and on quantum fluctuations, which are left out.", "The magnons are from linear spin-wave theory without anisotropy. The higher magnons would be broadened by the electrons' spin flips. The model holds these small moments at a fixed size, so its magnons may be far off.", "The remaining notes are on the crystal's structure and ground state.", "The magnetic order is undecided, since the lowest states are too close to rank with confidence.", "The ground state's band edges weren't searched for again with spin–orbit coupling, so its gap with that may be too wide."]}, "run_times": {"this_property": ["r²SCAN+U single point, 17 runs (spin-polarised): from 20 s (20 atoms, 192 k-points) to 46 s (40 atoms, 96 k-points) on 16 vCPUs (AMD EPYC), summing to 9.3 min.", "UppASD, classical Heisenberg Monte Carlo temperature scan with the model's ground state and spin waves (4 spins and 36 couplings per cell, supercells of some thousands of spins): 27 s on 16 vCPUs (AMD EPYC).", "Together these used 2.6 vCPU-hours."]}}